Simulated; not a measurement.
{"formula": "RhCu2Au", "space_group": "P4/mmm", "property": "orbital make-up of the electronic states", "method": {"name": "r²SCAN, with Löwdin's projections of the states", "program": "our DFT code", "known_error": "In our tests on 61 crystals, our DFT code and VASP agreed within 0.05 eV on a centre and 1 point on a share nine times in ten, but another choice of orbitals often changes a share by 10 to 60% of itself, and typically moves a centre by 0.1 eV, or by 0.3 for an early metal's d and 0.7 for a metal's p."}, "notes": ["Our DFT code projects the states on free atoms' orbitals, made orthogonal by Löwdin's method, and our own script averages over energy, so counts and shares are approximate.", "A shell's centre is the mean energy of the middle 80% of its filled states, over all its element's atoms, and its marks are the means around their 10% and 90% points. Its count includes its share of the bonds, so a formally empty shell has one too.", "Energies are from the Fermi level, and states are counted down to −12 eV. A shell may have gaps between its marks, so its centre is a mean and needn't be a level. Weight in a distant band can pull a mark far out, and the centre too.", "Densities of states are of both spins, and are converged to about 5%, except beside narrow peaks and in dips. Those at the Fermi level are averaged over about 0.1 eV, so beside a steep edge they take in its tail.", "The rest of the states lies in shells that aren't named, such as most elements' outer s, or in no orbital, as between the atoms. Most metals' empty p shells aren't projected on, so their neighbours' counts and shares take in part of that weight.", "These states are calculated without spin–orbit coupling, which would split Au 5d.", "The remaining notes are on the crystal's structure and ground state.", "The magnetic orders were compared without spin–orbit coupling, which is strong on Rh, and can change which is lowest."], "caution": "The crystal's structure or ground state is in some doubt; see the notes after the results.", "structure": {"cell": {"a": 3.036, "c": 5.89}, "sites": [["Rh", "1a", 0, 0, 0], ["Cu", "2h", 0.5, 0.5, 0.2356], ["Au", "1b", 0, 0, 0.5]], "relaxed_in": "r²SCAN", "starting_structure": "a calculated one from the Alexandria database"}, "values": {"filled_shells": {"Rh 4d": {"electrons_per_atom": 8.5, "centre_eV": -2.14, "lower_mark_eV": -4.6, "upper_mark_eV": -0.4}, "Cu 3d": {"electrons_per_atom": 9.7, "centre_eV": -2.48, "lower_mark_eV": -4.3, "upper_mark_eV": -1.2}, "Au 5d": {"electrons_per_atom": 9.7, "centre_eV": -4.63, "lower_mark_eV": -6.2, "upper_mark_eV": -2.0}}, "states_at_the_fermi_level_per_eV_per_atom": 0.79, "mean_states_per_eV_per_atom_in_ranges_from_the_fermi_level": {"−1.5 to 0 eV": 1.33, "−0.3 to 0 eV": 0.88, "0 to 0.3 eV": 0.59, "0 to 1.5 eV": 0.35}, "shares_at_the_fermi_level_percent": {"Rh 4d": 61, "Cu 3d": 24, "Au 5d": 3, "the rest": 12}, "states_at_the_fermi_level_per_eV_per_atom_of_its_element": {"Rh 4d": 1.93, "Cu 3d": 0.38, "Au 5d": 0.086}}, "ground_state": {"method": "r²SCAN", "program": "our DFT code", "energy_above_hull_meV_per_atom": 70, "magnetic_order": "antiferromagnetic", "kind_of_order_is_decided_in_this_method": false}, "notes_on_the_results": {"notes": ["Within 1.5 eV of the Fermi level the density of states, per eV and atom and averaged over about 0.1 eV, is highest (2.20) at −1.20 eV. It stays above half of that from −1.43 to −0.83 eV. Within 1.5 eV of the Fermi level it is lowest (0.25) at +0.60 eV.", "The remaining notes are on the crystal's structure and ground state.", "The magnetic order is undecided, since the lowest states are too close to rank with confidence. DFT often gives a metal weak moments that the real one lacks, so this one's may not be real."]}, "run_times": {"this_property": ["Our DFT code, r²SCAN single point with density of states (8 atoms, 432 k-points, 2,904-point k-mesh for the density of states, spin-polarised): 37 s on 16 vCPUs (Intel Xeon)."]}}